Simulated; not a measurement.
{"formula": "Bi3TiNbO9", "space_group": "I4mm", "property": "spin–orbit splittings at the band edges", "method": {"name": "r²SCAN with spin–orbit coupling", "program": "dft", "known_error": "In our tests on 11 semiconductors with no atom heavier than tellurium, r²SCAN's split-off energies were typically 5% under the measured ones (in Carrier and Wei, arXiv:cond-mat/0403409), while its gaps are usually too narrow, and its spin splittings have had only one test against measurement (Sakano et al., arXiv:1205.3005)."}, "notes": ["The bands, and so the gap, were made self-consistent with spin–orbit coupling, with no atom moved.", "Coordinates of k are in the reciprocal axes of the conventional cell.", "The remaining notes are on the crystal's structure and ground state.", "With spin–orbit coupling a gap in r²SCAN is usually too narrow, so it needn't be nearer the real one than the gap without."], "structure": {"cell": {"a": 3.836, "c": 24.955}, "sites": [["Bi", "2a", 0, 0, 0], ["Bi", "2a", 0, 0, 0.1874], ["Bi", "2a", 0, 0, 0.3995], ["Ti", "2a", 0, 0, 0.6097], ["Nb", "2a", 0, 0, 0.7863], ["O", "2a", 0, 0, 0.5388], ["O", "2a", 0, 0, 0.6994], ["O", "2a", 0, 0, 0.862], ["O", "4b", 0, 0.5, 0.1251], ["O", "4b", 0, 0.5, 0.2762], ["O", "4b", 0, 0.5, 0.4501]], "relaxed_in": "r²SCAN", "starting_structure": "a calculated one from the Materials Project"}, "values": {"r²SCAN_gap_without_the_coupling_eV": 2.14, "r²SCAN_gap_with_the_coupling_eV": 1.95, "valence_top_at": "near k = (0.5, 0, 0)", "conduction_bottom_at": "zone-boundary point k = (0, 0, 1)", "valence_spin_splitting_meV": 0, "valence_spin_splitting_coefficient_α_eV_Å": "under 0.05", "conduction_spin_splitting_meV": 0, "conduction_spin_splitting_coefficient_α_eV_Å": 0.18}, "measured": ["Measured on Bi3TiNbO9 (Cmc21): band gap 3.1 eV.", "Measured on Bi3TiNbO9 (Cmc21): band gap 3.1 eV (undoped)."], "ground_state": {"method": "r²SCAN", "program": "dft", "energy_above_hull_meV_per_atom": 56, "magnetic_order": "none"}, "notes_on_the_results": {"notes": ["Without the coupling, the conduction edge at the zone-boundary point k = (0, 0, 1) has three levels within 187 meV. With it, the second pair of levels there lies 214 meV higher than the first, and the third 258 meV higher. The closest fit to one threefold level has a split-off energy of 167 meV. That doesn't count as a value, since the fit misses one of the levels by 19 meV.", "Without the coupling, the valence edge isn't a threefold level that lies clear of the other bands, so it gets no split-off energy.", "Spins at the valence edge: the band's two branches lie within 1 meV of each other. Near the zone-boundary point k = (0.5, 0, 0.5) they have no splitting that is linear in k, or one with a coefficient under 0.05 eV Å. The fit gives about 0.017, which is too small to be resolved here.", "Spins at the conduction edge: the band's two branches lie within 1 meV of each other. Near the zone-boundary point k = (0, 0, 1) they part by 2αk, with a linear coefficient α of 0.18 eV Å across [0 0 1] and next to nothing along it. The spins circle round the point at right angles to k, in Rashba's pattern. Their component along any one axis makes up at most 50% of their squared length, with each direction of k weighted by its splitting squared. Rashba's pattern makes up 100% of the spins' squared length, with the same weights.", "The remaining notes are on the crystal's structure and ground state.", "The crystal lies 56 meV per atom above another structure of this formula, one from the Materials Project in space group P2_1.", "Without spin–orbit coupling, a wide gap in r²SCAN of an oxide of Bi is typically within about 10% of the measured edge of absorption."]}, "run_times": {"this_property": ["r²SCAN+SOC single point with band energies (14 atoms, 49 k-points, with a search for the band edges over many further k-points): 31 s on 16 vCPUs (AMD EPYC)."]}}